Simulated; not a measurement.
{"formula": "Eu2GeSe4", "space_group": "P2_1", "property": "magnetic ordering temperature, exchange couplings and magnons", "method": {"name": "r²SCAN+U (U = 5.4 eV on Eu) linear response, with a classical Monte Carlo", "program": "The DFT code and UppASD 6.0.2", "known_error": "It gave 0.5 to 2.9 times the measured one, and came within a quarter for none."}, "notes": ["These values belong to the calculated collinear order, which may well not be the real one, and another order would have others.", "The spins are turned slightly, with all the electrons free to relax, and the energy is mapped on E = −Σ J e·e over pairs of unit vectors, so a positive J favours parallel spins.", "The model leaves out anisotropy, which can hold a collinear order against a small gain.", "The Curie–Weiss temperature is much rougher than an ordering temperature, and can have the wrong sign where couplings compete.", "A coupling's neighbours are the number of such pairs that an atom of its first site has, on average.", "With the same couplings, quantum spins S would have mean-field and Curie–Weiss temperatures (S + 1)/S times as large as these classical ones.", "The model leaves out the spins' dipolar energy, which matters where they order at a few kelvin.", "With a U the couplings and magnons may still be too strong. Classical spins order too low, which can hide that in the temperature.", "An element's sites are numbered as they come in the structure.", "The remaining notes are on the crystal's structure and ground state.", "A real form can lie above another if it is made at high pressure or temperature. DFT can also misrank two forms, as r²SCAN puts rutile above anatase, and hcp Co above bcc.", "r²SCAN can make the volume of a compound of divalent Eu 5% too small.", "r²SCAN puts europium's filled 4f states too high, so the real gap may be much wider than r²SCAN's.", "r²SCAN+rVV10 can choose the wrong magnetic order, or give one to a crystal that really has none."], "caution": "Some of these results are doubtful; see the notes after them.", "structure": {"cell": {"a": 6.881, "b": 7.07, "c": 8.227, "beta": 107.81}, "sites": [["Eu", "2a", 0.2247, 0, 0.0562], ["Eu", "2a", 0.2501, 0.9863, 0.5626], ["Ge", "2a", 0.2338, 0.5304, 0.8065], ["Se", "2a", 0.0206, 0.2693, 0.2623], ["Se", "2a", 0.0231, 0.259, 0.7508], ["Se", "2a", 0.4217, 0.5848, 0.0953], ["Se", "2a", 0.4254, 0.5686, 0.6135]], "relaxed_in": "r²SCAN+rVV10", "starting_structure": "a measured one from the Crystallography Open Database"}, "values": {"curie_temperature_K": null, "mean_field_temperature_K": null, "curie_weiss_temperature_K": -4.1, "model_keeps_the_order": false, "magnon_bandwidth_meV": null, "mean_spins_with_what_they_induce_μB": {"Eu1": 7.0, "Eu2": 7.0}, "chief_couplings": [{"pair": "Eu1–Eu2", "distance_Å": 4.12, "neighbours": 2, "J_meV": 0.63}, {"pair": "Eu1–Eu2", "distance_Å": 6.18, "neighbours": 1, "J_meV": -0.69}, {"pair": "Eu1–Eu2", "distance_Å": 6.21, "neighbours": 1, "J_meV": -0.85}, {"pair": "Eu1–Eu2", "distance_Å": 6.29, "neighbours": 1, "J_meV": -0.69}, {"pair": "Eu1–Eu2", "distance_Å": 6.32, "neighbours": 1, "J_meV": -0.56}, {"pair": "Eu1–Eu2", "distance_Å": 8.91, "neighbours": 1, "J_meV": 0.11}, {"pair": "Eu1–Eu1", "distance_Å": 4.6, "neighbours": 2, "J_meV": 0.1}]}, "ground_state": {"method": "r²SCAN+rVV10", "program": "dft", "energy_above_hull_meV_per_atom": 23, "magnetic_order": "ferromagnetic"}, "notes_on_the_results": {"notes": ["Europium's couplings are weak, so they can be sensitive to the PAW data, to the U, and to the orbitals on which that acts, which here are orthogonalised pseudo-atomic ones.", "In this calculation it is an insulator.", "All of one atom's couplings add up to: Eu1 −1.07, Eu2 −1.07 meV. The model fades them out between 7 and 14 Å, and each sum is of the faded ones, though the chief couplings are given whole. Couplings that aren't listed change these sums markedly.", "Cooled in UppASD, the model ends in another collinear order, 2.6 meV per spin below this order. In that state the Eu1–Eu2 pairs at 6.18 Å that are parallel in this order have a mean cosine of −1.00, and the Eu1–Eu2 pairs at 6.21 Å that are parallel in this order have a mean cosine of −1.00.", "In a classical Monte Carlo (UppASD) the cooled state orders at 11 K, against 16 K in mean field. Since that state isn't the collinear order that was calculated, neither of its temperatures is given as a value. Couplings from small turns may not hold so far from the calculated order, so they suggest only that turning some spins would lower it.", "The response is on a k-mesh of 48 points, with a smearing of 0.05 eV.", "The remaining notes are on the crystal's structure and ground state.", "Another structure of this formula, one built by analogy with a form of Sr₂GeSe₄, in space group Ama2, lies 10 meV per atom below the crystal."]}, "run_times": {"this_property": ["r²SCAN+U single point (14 atoms, 40 k-points, spin-polarised, light settings): 68 s on 4 vCPUs (AMD EPYC).", "r²SCAN+U single point with exchange couplings (14 atoms, 48 k-points, spin-polarised): 9.1 min on 16 vCPUs (Intel Xeon).", "UppASD, classical Heisenberg Monte Carlo temperature scan with the model's ground state (4 spins and 226 couplings per cell, supercells of some thousands of spins): 2.3 min on 2 vCPUs (AMD EPYC).", "Together these used 2.6 vCPU-hours."]}}